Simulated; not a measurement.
{"formula": "InAsSe3", "space_group": "Cmc2_1", "property": "relaxed structure and formation energy", "method": {"name": "r²SCAN+rVV10", "program": "dft", "known_error": "On layered crystals in our tests, it missed measured formation enthalpies by 0.08 eV per atom and volumes by 1.9% on average. Its competing phases and elements may have used any of our builds. Put on one zero, their energies agreed within 0.13 meV per atom in nine of ten, but about one magnetic run in fifty ended in another state."}, "notes": ["A learned potential took the relaxation's first steps, and DFT finished it. No distortion of lower symmetry was looked for, except any that an order of spins or orbitals brings, so the crystal may be unstable against one.", "The hull is built from a list of measured and predicted phases of these elements, in the same method. Most of those were relaxed by a learned potential and then loosely by DFT, which in a few left the potential's cell as it was.", "A label such as Se1 counts that element's sites, in the structure's order.", "The formation energy is relative to fcc In, grey As and trigonal Se.", "Our list of phases has no other structure of this formula, so none was compared."], "caution": "Some of these results are doubtful; see the notes after them.", "structure": {"cell": {"a": 3.855, "b": 19.414, "c": 6.598}, "sites": [["In", "4a", 0, 0.162, 0], ["As", "4a", 0, 0.3522, 0.0001], ["Se", "4a", 0, 0.0791, 0.3424], ["Se", "4a", 0, 0.2502, 0.6535], ["Se", "4a", 0, 0.4164, 0.3236]], "relaxed_in": "r²SCAN+rVV10", "before_relaxation": {"source": "a calculated one from the Alexandria database", "space_group": "Cmc2_1", "cell": {"a": 4.018, "b": 21.063, "c": 6.625}, "sites": [["In", "4a", 0, 0.1358, 0], ["As", "4a", 0, 0.3343, 0.0498], ["Se", "4a", 0, 0.0994, 0.3745], ["Se", "4a", 0, 0.2342, 0.7549], ["Se", "4a", 0, 0.425, 0.3179]]}}, "values": {"formation_energy_eV_per_atom": -0.401, "energy_above_hull_meV_per_atom": 4, "cohesive_energy_eV_per_atom": 3.16, "band_gap_eV": 0.95, "gap_is_direct": false, "least_direct_gap_eV": 1.43, "density_g_per_cm3": 5.74, "volume_Å3_per_atom": 24.69, "magnetic_order": "none", "dimensions_of_bonding": 2, "is_polar": true, "nearest_neighbours_Å": {"As–Se": 2.47, "In–Se": 2.72}, "neighbours": {"In": "6 Se at 2.72 to 2.86 Å [InSe₆ octahedron, angles 86 to 93°]", "As": "6 Se (3 at 2.47 to 2.56 and 3 at 2.95 to 3.03 Å)", "Se1": "2 As at 2.56 Å and 1 In at 2.77 Å", "Se2": "3 In (2 at 2.76 and 1 at 2.86 Å) and 3 As (2 at 2.95 and 1 at 3.03 Å)", "Se3": "1 As at 2.47 Å and 2 In at 2.72 Å"}, "shortest_distances_of_other_pairs_Å": {"In–In": 3.86}, "lowest_mixture_of_other_formulas": [{"formula": "As2Se3", "space_group": "P2_1/c", "share_of_atoms": 0.5, "formation_energy_eV_per_atom": -0.137, "structure_is_from": "the Materials Project"}, {"formula": "In2Se3", "space_group": "I4_1/amd", "share_of_atoms": 0.5, "formation_energy_eV_per_atom": -0.674, "structure_is_by_analogy": true}], "energy_above_that_mixture_meV_per_atom": 4}, "notes_on_the_results": {"notes": ["In a separate calculation of its elastic constants at 0 K, a strain lowered the structure's energy, so it came out mechanically unstable. These values are for it undistorted.", "The crystal's relaxation moved far from the starting structure.", "Through its 6 Se, In shares a face with 1 As, edges with 2 In and 4 As, and corners with 4 In (In–Se–In 131°) and 2 As. Through its 6 Se, As shares a face with 1 In, edges with 4 In and 2 As, and corners with 2 In and 4 As (As–Se–As 134°).", "The strongest bonds, judged by their lengths, form layers, and the shortest contact between those is Se–Se at 3.70 Å.", "No moments survive from a start with parallel spins.", "The band gap is indirect, from a point near k = (0.19, 1, 0) to a point near k = (0, 0.33, 0). The least direct gap lies at a point near k = (0, 0.33, 0). Here k is in the reciprocal axes of the conventional cell.", "At its size, the gap in r²SCAN+rVV10 is typically 20 to 40% too narrow, by our tests, and can be under half the real one."]}, "run_times": {"relaxation_and_ground_state": ["The learned potential PET-MAD, first guess at the structure, which DFT may not use (10 atoms): 12 s on 4 vCPUs (Intel Xeon).", "r²SCAN+rVV10 single point (10 atoms, 36 k-points, spin-polarised): 19 s on 4 vCPUs (Intel Xeon).", "r²SCAN+rVV10 relaxation (10 atoms, 36 k-points, 11 steps): 35 s on 4 vCPUs (Intel Xeon).", "r²SCAN+rVV10 relaxation (10 atoms, 144 k-points, 5 steps): 21 s on 16 vCPUs (AMD EPYC).", "r²SCAN+rVV10 single point with band energies (10 atoms, 36 k-points, bands at 66 k-points): 13 s on 16 vCPUs (AMD EPYC).", "r²SCAN+rVV10 single point with band energies, 2 runs (10 atoms, 36 k-points): 12 s (bands at 8 k-points) and 17 s (bands at 25 k-points) on 4 vCPUs (Intel Xeon).", "Together these used 15 vCPU-minutes."]}}